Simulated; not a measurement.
{"series": "A molecule parts over two of the surface's atoms (the proton's relay: none; the surface: AlN(0001), with OH on three in four of the top Al atoms and H₂O on the rest; the atoms to which its halves are drawn: Al and OH)", "what_changes": "the etchant", "about": "These values are gathered from the members' own records, and the series may have further members that aren't given here. A pair of members is compared in the methods that have both. The methods disagree on it if two put it in opposite orders, each by more than any stated margin, and it's otherwise too close to tell if one is within that margin. Signs are counted likewise. A percentage is null where the mean size is within the margin. Agreement between methods doesn't show that they're right.", "quantities": [{"quantity": "the barrier from the lowest earlier minimum on the surface to the saddle, in eV", "methods_and_checks": ["Plane-wave PAW DFT on slabs in VASP 6.6.1, with no zero-point terms. A learned potential proposed the structures, r²SCAN+rVV10 converged them, and any other method is a single point on those. This sort of step hasn't been checked against measurements. Where 17 saddles from the same search were set against experiments, mostly for small molecules on silicon and metals, r²SCAN+rVV10's energy from the gas was off by 0.38 eV on average (70% of their mean size), and too low in 16. These checks, and any counts of repeated searches, are from calculations in our DFT code, another code. The quickest 26 of 28 steps that were searched afresh in both codes had the same sort of outcome, though in one a search found only a part of the path. Their r²SCAN+rVV10 barriers and other energies differed by a mean 0.018 eV (under 2%), and by at most 0.05 eV but for two reaction energies (0.13 and 0.28 eV), whose searches probably found different products. The other 2 weren't compared. RPBE has no dispersion term, so can put a state that dispersion binds, as it does a large adsorbed molecule, far too high. The methods' agreement is therefore also counted without it."], "members": [{"member": "HBr", "note": "Its own record lists a doubt. Its path starts with one bond already parted, for which no saddle was located. Its saddle is very loose, or another motion's. In its adsorbed complex a proton is shared or has passed to a base.", "r²SCAN+rVV10": 0.49, "HSE06-D3(BJ)": 0.47, "rev-vdW-DF2": 0.47, "RPBE": 0.7}, {"member": "HCl", "note": "Its own record lists a doubt. Its path starts with one bond already parted, for which no saddle was located. Its saddle is very loose, or another motion's.", "r²SCAN+rVV10": 0.51, "HSE06-D3(BJ)": 0.51, "rev-vdW-DF2": 0.49, "RPBE": 0.59}, {"member": "HI", "note": "No path was found."}], "agreement": {"margin": 0.03, "all methods but RPBE": {"on_each_member's_sign": {"agree": 2, "disagree": 0}, "on_each_pair's_order": {"agree": 0, "disagree": 0, "too_close_to_tell": 1}}, "all methods": {"on_each_member's_sign": {"agree": 2, "disagree": 0}, "on_each_pair's_order": {"agree": 0, "disagree": 1}}, "HSE06-D3(BJ) against r²SCAN+rVV10": {"on_each_member's_sign": {"agree": 2, "disagree": 0}, "on_each_pair's_order": {"agree": 0, "disagree": 0, "too_close_to_tell": 1}, "mean_difference": -0.01, "mean_absolute_difference_as_percent_of_the_mean_size": 2.0, "mean_absolute_difference_in_changes_between_members_as_percent_of_their_mean_size": null}, "rev-vdW-DF2 against r²SCAN+rVV10": {"on_each_member's_sign": {"agree": 2, "disagree": 0}, "on_each_pair's_order": {"agree": 0, "disagree": 0, "too_close_to_tell": 1}, "mean_difference": -0.02, "mean_absolute_difference_as_percent_of_the_mean_size": 4.0, "mean_absolute_difference_in_changes_between_members_as_percent_of_their_mean_size": null}, "RPBE against r²SCAN+rVV10": {"on_each_member's_sign": {"agree": 2, "disagree": 0}, "on_each_pair's_order": {"agree": 0, "disagree": 0, "too_close_to_tell": 1}, "mean_difference": 0.145, "mean_absolute_difference_as_percent_of_the_mean_size": 29.0, "mean_absolute_difference_in_changes_between_members_as_percent_of_their_mean_size": null}}}, {"quantity": "the largest rise on the whole way from the reactants to the products, any desorption included, in eV", "methods_and_checks": ["Plane-wave PAW DFT on slabs in VASP 6.6.1, with no zero-point terms. A learned potential proposed the structures, r²SCAN+rVV10 converged them, and any other method is a single point on those. This sort of step hasn't been checked against measurements. Where 17 saddles from the same search were set against experiments, mostly for small molecules on silicon and metals, r²SCAN+rVV10's energy from the gas was off by 0.38 eV on average (70% of their mean size), and too low in 16. These checks, and any counts of repeated searches, are from calculations in our DFT code, another code. The quickest 26 of 28 steps that were searched afresh in both codes had the same sort of outcome, though in one a search found only a part of the path. Their r²SCAN+rVV10 barriers and other energies differed by a mean 0.018 eV (under 2%), and by at most 0.05 eV but for two reaction energies (0.13 and 0.28 eV), whose searches probably found different products. The other 2 weren't compared. RPBE has no dispersion term, so can put a state that dispersion binds, as it does a large adsorbed molecule, far too high. The methods' agreement is therefore also counted without it."], "members": [{"member": "HBr", "note": "Its own record lists a doubt. Its path starts with one bond already parted, for which no saddle was located. In its adsorbed complex a proton is shared or has passed to a base. Once what leaves is taken away, Br133 moves by 2.8 Å and bonds to Al88. No path with both motions was calculated, and one may rise higher.", "r²SCAN+rVV10": 0.73, "HSE06-D3(BJ)": 0.58, "rev-vdW-DF2": 0.66, "RPBE": 0.89}, {"member": "HCl", "note": "Its own record lists a doubt. Its path starts with one bond already parted, for which no saddle was located. Once what leaves is taken away, Cl133 moves by 2.7 Å and bonds to Al88. No path with both motions was calculated, and one may rise higher.", "r²SCAN+rVV10": 0.59, "HSE06-D3(BJ)": 0.51, "rev-vdW-DF2": 0.54, "RPBE": 0.83}, {"member": "HI", "note": "No path was found."}], "agreement": {"margin": 0.03, "all methods but RPBE": {"on_each_member's_sign": {"agree": 2, "disagree": 0}, "on_each_pair's_order": {"agree": 1, "disagree": 0}}, "all methods": {"on_each_member's_sign": {"agree": 2, "disagree": 0}, "on_each_pair's_order": {"agree": 1, "disagree": 0}}, "HSE06-D3(BJ) against r²SCAN+rVV10": {"on_each_member's_sign": {"agree": 2, "disagree": 0}, "on_each_pair's_order": {"agree": 1, "disagree": 0}, "mean_difference": -0.115, "mean_absolute_difference_as_percent_of_the_mean_size": 17.4, "mean_absolute_difference_in_changes_between_members_as_percent_of_their_mean_size": 50.0}, "rev-vdW-DF2 against r²SCAN+rVV10": {"on_each_member's_sign": {"agree": 2, "disagree": 0}, "on_each_pair's_order": {"agree": 1, "disagree": 0}, "mean_difference": -0.06, "mean_absolute_difference_as_percent_of_the_mean_size": 9.1, "mean_absolute_difference_in_changes_between_members_as_percent_of_their_mean_size": 14.3}, "RPBE against r²SCAN+rVV10": {"on_each_member's_sign": {"agree": 2, "disagree": 0}, "on_each_pair's_order": {"agree": 1, "disagree": 0}, "mean_difference": 0.2, "mean_absolute_difference_as_percent_of_the_mean_size": 30.3, "mean_absolute_difference_in_changes_between_members_as_percent_of_their_mean_size": 57.1}}}, {"quantity": "the saddle's energy from the gas, in eV", "methods_and_checks": ["Plane-wave PAW DFT on slabs in VASP 6.6.1, with no zero-point terms. A learned potential proposed the structures, r²SCAN+rVV10 converged them, and any other method is a single point on those. This sort of step hasn't been checked against measurements. Where 17 saddles from the same search were set against experiments, mostly for small molecules on silicon and metals, r²SCAN+rVV10's energy from the gas was off by 0.38 eV on average (70% of their mean size), and too low in 16. These checks, and any counts of repeated searches, are from calculations in our DFT code, another code. The quickest 26 of 28 steps that were searched afresh in both codes had the same sort of outcome, though in one a search found only a part of the path. Their r²SCAN+rVV10 barriers and other energies differed by a mean 0.018 eV (under 2%), and by at most 0.05 eV but for two reaction energies (0.13 and 0.28 eV), whose searches probably found different products. The other 2 weren't compared. RPBE has no dispersion term, so can put a state that dispersion binds, as it does a large adsorbed molecule, far too high. The methods' agreement is therefore also counted without it."], "members": [{"member": "HBr", "note": "Its own record lists a doubt. Its path starts with one bond already parted, for which no saddle was located. Its saddle is very loose, or another motion's. In its adsorbed complex a proton is shared or has passed to a base.", "r²SCAN+rVV10": -0.5, "HSE06-D3(BJ)": -0.58, "rev-vdW-DF2": -0.44, "RPBE": 0.3}, {"member": "HCl", "note": "Its own record lists a doubt. Its path starts with one bond already parted, for which no saddle was located. Its saddle is very loose, or another motion's.", "r²SCAN+rVV10": -0.36, "HSE06-D3(BJ)": -0.38, "rev-vdW-DF2": -0.32, "RPBE": 0.28}, {"member": "HI", "note": "No path was found."}], "agreement": {"margin": 0.03, "all methods but RPBE": {"on_each_member's_sign": {"agree": 2, "disagree": 0}, "on_each_pair's_order": {"agree": 1, "disagree": 0}}, "all methods": {"on_each_member's_sign": {"agree": 0, "disagree": 2}, "on_each_pair's_order": {"agree": 0, "disagree": 0, "too_close_to_tell": 1}}, "HSE06-D3(BJ) against r²SCAN+rVV10": {"on_each_member's_sign": {"agree": 2, "disagree": 0}, "on_each_pair's_order": {"agree": 1, "disagree": 0}, "mean_difference": -0.05, "mean_absolute_difference_as_percent_of_the_mean_size": 11.6, "mean_absolute_difference_in_changes_between_members_as_percent_of_their_mean_size": 42.9}, "rev-vdW-DF2 against r²SCAN+rVV10": {"on_each_member's_sign": {"agree": 2, "disagree": 0}, "on_each_pair's_order": {"agree": 1, "disagree": 0}, "mean_difference": 0.05, "mean_absolute_difference_as_percent_of_the_mean_size": 11.6, "mean_absolute_difference_in_changes_between_members_as_percent_of_their_mean_size": 14.3}, "RPBE against r²SCAN+rVV10": {"on_each_member's_sign": {"agree": 0, "disagree": 2}, "on_each_pair's_order": {"agree": 0, "disagree": 0, "too_close_to_tell": 1}, "mean_difference": 0.72, "mean_absolute_difference_as_percent_of_the_mean_size": 167.4, "mean_absolute_difference_in_changes_between_members_as_percent_of_their_mean_size": 114.3}}}, {"quantity": "the reaction energy, in eV", "methods_and_checks": ["Plane-wave PAW DFT on slabs in VASP 6.6.1, with no zero-point terms. A learned potential proposed the structures, r²SCAN+rVV10 converged them, and any other method is a single point on those. This sort of step hasn't been checked against measurements. Where 17 saddles from the same search were set against experiments, mostly for small molecules on silicon and metals, r²SCAN+rVV10's energy from the gas was off by 0.38 eV on average (70% of their mean size), and too low in 16. These checks, and any counts of repeated searches, are from calculations in our DFT code, another code. The quickest 26 of 28 steps that were searched afresh in both codes had the same sort of outcome, though in one a search found only a part of the path. Their r²SCAN+rVV10 barriers and other energies differed by a mean 0.018 eV (under 2%), and by at most 0.05 eV but for two reaction energies (0.13 and 0.28 eV), whose searches probably found different products. The other 2 weren't compared. RPBE has no dispersion term, so can put a state that dispersion binds, as it does a large adsorbed molecule, far too high. The methods' agreement is therefore also counted without it."], "members": [{"member": "HBr", "note": "Its own record lists a doubt. In its adsorbed complex a proton is shared or has passed to a base.", "r²SCAN+rVV10": -0.26, "HSE06-D3(BJ)": -0.47, "rev-vdW-DF2": -0.25, "RPBE": -0.04}, {"member": "HCl", "note": "Its own record lists a doubt.", "r²SCAN+rVV10": -0.28, "HSE06-D3(BJ)": -0.41, "rev-vdW-DF2": -0.27, "RPBE": -0.13}, {"member": "HI", "note": "Its own record lists a doubt.", "r²SCAN+rVV10": -0.06, "HSE06-D3(BJ)": -0.39, "rev-vdW-DF2": -0.08, "RPBE": 0.22}], "agreement": {"margin": 0.03, "all methods but RPBE": {"on_each_member's_sign": {"agree": 3, "disagree": 0}, "on_each_pair's_order": {"agree": 1, "disagree": 0, "too_close_to_tell": 2}}, "all methods": {"on_each_member's_sign": {"agree": 2, "disagree": 1}, "on_each_pair's_order": {"agree": 1, "disagree": 1, "too_close_to_tell": 1}}, "HSE06-D3(BJ) against r²SCAN+rVV10": {"on_each_member's_sign": {"agree": 3, "disagree": 0}, "on_each_pair's_order": {"agree": 1, "disagree": 0, "too_close_to_tell": 2}, "mean_difference": -0.223, "mean_absolute_difference_as_percent_of_the_mean_size": 111.7, "mean_absolute_difference_in_changes_between_members_as_percent_of_their_mean_size": 90.9}, "rev-vdW-DF2 against r²SCAN+rVV10": {"on_each_member's_sign": {"agree": 3, "disagree": 0}, "on_each_pair's_order": {"agree": 2, "disagree": 0, "too_close_to_tell": 1}, "mean_difference": 0.0, "mean_absolute_difference_as_percent_of_the_mean_size": 6.7, "mean_absolute_difference_in_changes_between_members_as_percent_of_their_mean_size": 13.6}, "RPBE against r²SCAN+rVV10": {"on_each_member's_sign": {"agree": 2, "disagree": 1}, "on_each_pair's_order": {"agree": 2, "disagree": 0, "too_close_to_tell": 1}, "mean_difference": 0.217, "mean_absolute_difference_as_percent_of_the_mean_size": 108.3, "mean_absolute_difference_in_changes_between_members_as_percent_of_their_mean_size": 59.1}}}]}